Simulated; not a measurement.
{"formula": "KRhTe2", "space_group": "R-3m", "property": "refractive index and optical absorption", "method": {"name": "r²SCAN with spin–orbit coupling, by independent particles, with the shift that would give HSE06's gap without the coupling, and without excitons, local fields or phonons", "program": "dft", "known_error": "In our tests it missed 15 measured gaps of compounds of Tl, Pb or Bi by 0.4 eV on average, mostly too low, and eight refractive indices were 4% too high."}, "notes": ["Each transition is smeared by 0.1 eV, which limits how well an onset is placed.", "The onsets share the error of HSE06's gap. In our tests on 13 compounds of Ru, Rh or Os without moments, to which it gave under 2.3 eV, HSE06's gap was always wider than the measured one, by 0.35 eV on average.", "The remaining notes are on the crystal's structure and ground state.", "Without spin–orbit coupling, a narrow gap in r²SCAN+rVV10 of a compound of Sb, Te, Hg or Tl can be too wide as well as too narrow.", "With spin–orbit coupling a gap in r²SCAN+rVV10 is usually too narrow, so it needn't be nearer the real one than the gap without."], "caution": "The crystal's structure or ground state is in some doubt; see the notes after the results.", "values": {"refractive_index_at_long_wavelengths": 3.55, "electronic_permittivity": 12.6, "refractive_index_at_589_nm": 3.99, "refractive_index_at_589_nm_by_polarisation": {"across c": 4.45, "along c": 2.98}, "birefringence_at_long_wavelengths": 0.848, "birefringence_at_589_nm": 1.472, "abbe_number": null, "onset_of_direct_absorption_at_1_per_μm_eV": 1.23, "onset_above_band_gap_eV": 0.54, "onset_of_direct_absorption_at_10_per_μm_eV": 1.54, "direct_absorption_at_589_nm_per_μm": 50, "efficiency_of_an_ideal_solar_cell_0.5_μm_thick_by_direct_absorption_percent": 14.3}, "structure": {"cell": {"a": 4.088, "c": 22.895}, "sites": [["K", "3a", 0, 0, 0], ["Rh", "3b", 0, 0, 0.5], ["Te", "6c", 0, 0, 0.2233]], "relaxed_in": "r²SCAN+rVV10", "starting_structure": "a calculated one from the Alexandria database"}, "ground_state": {"method": "r²SCAN+rVV10", "program": "dft", "energy_above_hull_meV_per_atom": 21, "magnetic_order": "none"}, "notes_on_the_results": {"notes": ["Every transition is moved up by 0.38 eV, which without the coupling would make the least direct gap 1.36 eV, as in HSE06. The coupling narrows r²SCAN's least direct gap by 0.13 eV, to 0.85 eV, which the shift makes 1.23 eV. It narrows r²SCAN's band gap by 0.33 eV, and the same change turns the 1.02 eV in HSE06 into 0.69 eV.", "Up to 8 eV, the mean ε₂, smoothed by 0.1 eV, has peaks of 18 at 2.1 eV, 6.6 at 4.9 eV and 10 at 6.1 eV.", "Light of 589 nm lies above the direct gap, so the index there is the real part of a complex one, which we haven't tested and which can change fast with the wavelength. The mean index doesn't rise from 656 nm to 486, where it is 4.55 and 2.72, so it has no Abbe number.", "Sunlight (AM1.5G) offers 60.9 mA/cm² above the band gap of 0.69 eV, of which a film 500 nm thick on a mirror, with no reflection at its front, absorbs 38.5 by direct transitions. With only the radiative loss of a perfect absorber with that gap, a film's efficiency would be 14.3%. With so indirect a gap a real film also absorbs with a phonon's help, as silicon does, and could be far more efficient.", "Without the coupling, by the same functional and shift, absorption would reach 1 per μm at 1.36 eV, which is 0.34 eV above its band gap of 1.02 eV; at 589 nm the absorption would be 57 per μm and the index 4.07; a film's efficiency would be 22.7%.", "The remaining notes are on the crystal's structure and ground state.", "Another structure of this formula, one from Alexandria in space group P-3m1, lies 16 meV per atom below the crystal."]}, "run_times": {"this_property": ["r²SCAN single point, 2 runs (4 atoms): 5 s (100 k-points) and 7 s (392 k-points) on 4 vCPUs (Intel Xeon).", "r²SCAN single point with band energies, 2 runs (4 atoms, 242 k-points): 9 s (bands at 16 k-points) and 14 s (bands at 151 k-points) on 4 vCPUs (Intel Xeon).", "HSE06 single point with band energies (4 atoms, 196 k-points, bands at 3 k-points): 19 s on 16 vCPUs (Intel Xeon).", "HSE06 single point (4 atoms, 196 k-points): 15 s on 16 vCPUs (Intel Xeon).", "r²SCAN+SOC single point with band energies (4 atoms, 196 k-points, with a search for the band edges over many further k-points): 8 s on 16 vCPUs (Intel Xeon).", "r²SCAN+SOC single point with independent-particle optics (4 atoms, 392 k-points, 25,088-point k-mesh for the optics, 110 bands): 3.0 min on 16 vCPUs (AMD EPYC).", "r²SCAN single point with independent-particle optics (4 atoms, 392 k-points, 25,088-point k-mesh for the optics, 55 bands): 55 s on 16 vCPUs (Intel Xeon).", "r²SCAN single point with independent-particle optics (4 atoms, 338 k-points, 169-point k-mesh for the optics, 55 bands, k·p interpolation between the k-points): 27 s on 4 vCPUs (Intel Xeon).", "Together these used 77 vCPU-minutes."]}}